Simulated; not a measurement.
{"formula": "Cr2CoNi", "space_group": "Pmmm", "property": "optical response and colour of a metal", "method": {"name": "r²SCAN", "program": "dft", "known_error": "In our tests on 21 metals, its reflectance near 633 nm missed the measured one by 4 percentage points in the median, but by 19 to 28 in copper, TiN and AuAl₂, and in an earlier test by 38 in VN."}, "notes": ["The spectrum is that of independent particles, without local fields or spin–orbit coupling. The free electrons' damping isn't calculated, but taken as 0.1 eV. The transitions between bands are smeared by 0.1 eV, and their lifetimes, which would smooth peaks and dips, are left out.", "A reflectance is a flat surface's at normal incidence, and the colour is that of its mirror reflection in daylight. They and ε are means over polarisations. The film is free-standing and has that mean ε, and the sunlight is AM1.5G. The sphere is far smaller than the wavelength, and a value for a range is a mean over photon energy. The dip is the lowest clear local minimum from 390 to 750 nm, and its place is only rough.", "These are the figures of the magnetic order that is given, and can change much with that order. The plasma energy and colour can be far off if the moments are false.", "The lowest plasmon is taken as the first energy at which ε₁ rises through zero with an ε₂ under 2, or under 5 if that zero is sharp. The strongest peak of energy loss can lie far higher. Over 8 eV ε₁ often grazes zero, so the plasmon can be many eV wide, and another zero could have counted. Its energy hasn't been tested against measurement.", "The remaining notes are on the crystal's structure and ground state.", "r²SCAN puts the magnetic metals Cr, Fe and Co too low in energy beside many of their compounds, so one that has been made can seem unstable, most of all where that element is among its competing phases.", "r²SCAN can give a metal moments that are too large, or that the real one lacks, and can choose the wrong order."], "values": {"unscreened_plasma_energy_of_free_electrons_eV": 3.78, "least_unscreened_plasma_energy_over_polarisations_eV": 3.53, "polarisation_of_plasmon_and_onset": "along b", "lowest_plasmon_eV": 11.53, "interband_onset_eV": null, "reflectance_percent": {"450 nm": 67, "550 nm": 62, "633 nm": 57, "650 nm": 55}, "permittivity_at_633_nm": {"ε1": 17, "ε2": 31}, "dip_in_reflectance": {"wavelength_nm": 700, "reflectance_percent": 53}, "interband_ε2": {"0.5 eV": 76, "0.75 eV": 54, "1 eV": 49, "1.25 eV": 37, "1.5 eV": 28, "2 eV": 33, "3 eV": 25, "5 eV": 6.8}, "colour_CIELAB": {"L*": 82, "a*": -1, "b*": -4, "C*": 4}, "sunlight_absorbed_by_an_opaque_piece_percent": 38, "daylight_through_a_10_nm_film_percent": 10, "width_of_hyperbolic_range_eV": 0.0, "absorption_of_a_small_sphere_in_water_um2_per_um3": {"400 to 700 nm": 7.4, "700 to 1350 nm": 4.1}, "mean_interband_ε2_from_800_to_2500_nm": 46}, "structure": {"cell": {"a": 2.499, "b": 3.66, "c": 5.006}, "sites": [["Cr", "2q", 0, 0, 0.2465], ["Co", "1f", 0.5, 0.5, 0], ["Ni", "1h", 0.5, 0.5, 0.5]], "relaxed_in": "r²SCAN", "starting_structure": "a calculated one from the Alexandria database"}, "ground_state": {"method": "r²SCAN", "program": "dft", "energy_above_hull_meV_per_atom": 142, "magnetic_order": "antiferromagnetic"}, "notes_on_the_results": {"notes": ["The free electrons' plasma energy is 3.78 eV (3.6 along a, 4.2 along b and 3.5 along c). The plasmon is given for light polarised along b, where the crystal conducts best. That polarisation's ε₁ first rises through zero at 1.51 eV, but with an ε₂ of 27 that is too damped to count as a plasmon. The lowest zero that is sharp, or has little loss, is the plasmon at 11.53 eV.", "Up to 8 eV, the mean ε₂ of the transitions between bands has a local peak of 40 at 2.2 eV. For light polarised along b, the ε₂ of the transitions between bands is already over 1 at 0.3 eV, the lowest energy that is looked at, so no onset is given. A clear window, in which it stays under 1 just above the plasmon, is looked for only where the plasmon lies under 5 eV.", "Between 0.5 and 5 eV, a small sphere of it in water absorbs with its most prominent peak at 1.68 eV, where its cross-section for each volume is 6.0 μm² per μm³ and ε is 7.3 + 23i for the polarisation that absorbs most. By 5 eV that cross-section has risen further, to 61. The sphere's plasmon needs ε₁ near −3.5 and a small ε₂.", "From 1.18 eV to 1.50 eV, ε₁ is negative for one polarisation and positive for another, and that is the widest of several such stretches. But to count as hyperbolic it has to be larger in size than ε₂ in both, and no such range is 0.05 eV wide. Within that stretch it comes nearest at 1.39 eV, where ε is 6.2 + 30i along a, −6.5 + 31i along b and 2.8 + 32i along c."]}, "run_times": {"this_property": ["r²SCAN single point with independent-particle optics (8 atoms, 882 k-points, 441-point k-mesh for the optics, 137 bands, k·p interpolation between the k-points, spin-polarised): 2.6 min on 16 vCPUs (Intel Xeon)."]}}